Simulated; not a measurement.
{"formula": "Mg2In2Se4S", "space_group": "P-3m1", "property": "electric field gradients and quadrupole couplings", "method": {"name": "r²SCAN+rVV10", "program": "dft", "known_error": "In our tests on 74 crystals, 83 quadrupole couplings of various elements lay typically 10% from the measured ones, and within 25% four times in five, though small ones can be far off."}, "notes": ["The gradients are for atoms at rest. Vzz is the tensor's principal value of largest size. A coupling is the size of eQVzz/h, for the isotope's tabulated quadrupole moment Q (Stone, IAEA, INDC(NDS)-0833, 2021). A site's number counts its element's sites in the structure's order.", "Spin–orbit coupling is left out, which can move the gradients at and beside In. In our tests it moved some heavy elements' by next to nothing, and Bi's in Bi₂Se₃ by over half.", "The remaining notes are on the crystal's structure and ground state.", "The gap in r²SCAN+rVV10 is typically 20 to 30% too narrow, by our tests."], "structure": {"cell": {"a": 3.977, "c": 16.321}, "sites": [["Mg", "2d", "1/3", "2/3", 0.0901], ["In", "2d", "1/3", "2/3", 0.6745], ["Se", "2d", "1/3", "2/3", 0.403], ["Se", "2d", "1/3", "2/3", 0.8271], ["S", "1a", 0, 0, 0]], "relaxed_in": "r²SCAN+rVV10", "starting_structure": "a calculated one, made by putting other elements into a structure from the Materials Project or the Crystallography Open Database and relaxing it with the learned potential PET-OMat"}, "values": {"sites": {"Mg": {"Vzz_1e21_V_per_m2": 0.29, "asymmetry": 0.0, "isotope": "25Mg", "quadrupole_coupling_size_MHz": 1.39, "highest_NQR_line_MHz": 0.417}, "In": {"Vzz_1e21_V_per_m2": -10.5, "asymmetry": 0.0, "Vzz_axis": "along c (towards a neighbouring Se)", "isotope": "115In", "quadrupole_coupling_size_MHz": 196, "highest_NQR_line_MHz": 32.6}, "Se1": {"Vzz_1e21_V_per_m2": -6.54, "asymmetry": 0.0}, "Se2": {"Vzz_1e21_V_per_m2": 30.5, "asymmetry": 0.0}, "S": {"Vzz_1e21_V_per_m2": -3.75, "asymmetry": 0.0, "isotope": "33S", "quadrupole_coupling_size_MHz": 6.29, "highest_NQR_line_MHz": 3.15}}}, "ground_state": {"method": "r²SCAN+rVV10", "program": "dft", "energy_above_hull_meV_per_atom": 38, "magnetic_order": "none"}, "notes_on_the_results": {"notes": ["By Löwdin's projections, In's p orbital along the axis of Vzz holds 0.57 electrons, and the two across it 0.50 each on average. These counts move charge from anions to cations, so they compare only between sites with like neighbours, and to about 0.03 electron. In our tests an imbalance of under 0.2 electron followed the gradient poorly."]}, "run_times": {"this_property": ["r²SCAN+rVV10 single point with electric field gradients (9 atoms, 225 k-points): 19 s on 4 vCPUs (AMD EPYC).", "r²SCAN+rVV10 single point (9 atoms, 225 k-points): 24 s on 4 vCPUs (AMD EPYC).", "Together these used 2.9 vCPU-minutes."]}}